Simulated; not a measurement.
{"step": "Si3H8* → SiH3SiHSiH3* + H*", "covered_by": "CH3O*, 12 in the cell, or 7.8 a nm²", "face": "NbSi₂(10-12)", "about": "Part of a network of reactions for the thermal atomic layer deposition of NbSi2 on itself. The slab was cut from the crystal at rev-vdW-DF2's lattice (a = 4.810, c = 6.607 Å), and is 7.6 Å thick, with its lowest 52% of atoms held and Si outermost. In rev-vdW-DF2 it had the lowest surface energy, by only 1 to 3%, of 24 endings of 6 low-index faces that aren't polar, each in its smallest cell, at chemical potentials midway between those of the film's equilibria with its two neighbouring solids. In rev-vdW-DF2's tests of this slab with Cl, CO and an adatom, a finer k-mesh than the energies' moved an energy of adsorption by up to 0.006 eV (0.5%), a wider cell (where the site was the same) by 0.01 eV (1.0%), and more held layers by 0.03 eV (2.5%), where the percentages are of those energies' mean size.", "method": "Plane-wave PAW DFT in our DFT code. rev-vdW-DF2 made the structures and vibrations, from starts that learned potentials proposed, and r²SCAN+rVV10, optB88-vdW and RPBE are single points on those structures. optB88-vdW is close kin to rev-vdW-DF2, so their agreement shows little. RPBE has no dispersion, so it binds large fragments too weakly, to the slab and to each other. A star marks what is adsorbed. Energies are electronic, with no zero-point energy unless they say so. PET-MAD ran with D3 dispersion. The slab is Nb27Si60, with its lowest 45 atoms held, in a cell of 1.53 nm² by 27.5 Å, with a dipole correction. Its k-mesh is 2×2 shifted for structures and 3×3 shifted for energies, which are extrapolated from a Gaussian smearing of 0.2 eV. Each energy had a search for lower electronic states. rev-vdW-DF2's also tested for a magnet, and the other methods have spin only where it found one. In a bond or a structure the slab's atoms are marked (s) and the layer's (l), and z is from the slab's highest atom under the layer alone. Atoms count as bonded within 1.22 times the sum of their covalent radii plus 0.1 Å, and hollows of different stacking aren't told apart. Wavenumbers are with the slab held still, so by the reduced mass the stretch of a bond to one of its atoms is too low, by up to about half where that atom is much the lighter. The layer is held still too, so the stretch of a heavy atom's bond to one of its light atoms can be several times too low. The layer's copies are spectators, and whatever the equation names is added to them. Every structure has that same count, which stay whole on the slab but are arranged anew, and its energy is taken against the layer alone, as its own search arranged it, which needn't be the lowest way. What is added can squeeze the spectators into the rest of a small cell, which can cost more than on a wide face at this coverage. Only a metal atom that is added, bare or in a complex, may bond to spectators, and not if one of its ligands is their like. Any other bond to one counts as another species, and so as another step. Whether such a layer would form, or last at a process's temperature, isn't tested here. Each reactant and product is at its lowest found, in a cell of its own with the whole layer. But Si3H8* was sought by landing the free molecule, so a lower form may lie behind a barrier. A path may pass through such a form, and the values still count from the given one.", "the_layer_alone_in_rev-vdW-DF2": {"copies_by_their_bonds": {"O to 1 Nb and 1 Si": 9, "O to 1 Si": 3}, "it_rebuilds_the_face": "It moves atoms of the slab by up to about 1.1 Å."}, "search": "The learned potential PET-MAD began 18 scans and 40 guesses with the bonds half made, tried tops in 112 further arrangements of the spectators, and refined the lowest. DFT tried 1 of its lowest paths, and a lower one may exist. Moves between sites, of the spectators too, are taken to be faster than the step.", "known_errors": ["Against 15 barriers of small molecules on Ru, Rh, Ir and NiAl, derived from measurements (three are those of functionals that match molecular beams, one of them RPBE), the mean absolute error was 0.41 eV (46% of the mean size) in rev-vdW-DF2, 0.50 (55%) in r²SCAN+rVV10, 0.35 (39%) in optB88-vdW and 0.16 (18%) in RPBE. On average rev-vdW-DF2 put the 7 from the gas 0.56 eV (77%) too low, the 5 splittings on the surface 0.29 eV (31%) too low and the 3 recombinations 0.28 eV (22%) too high. In rev-vdW-DF2, 29 differences between them of over 0.2 eV (0.87 on average) were 58% off, and 86% had the right sign. So rev-vdW-DF2 missed our pass mark (0.2 eV and 25%, with differences under 50% off and 85% right in sign). RPBE met it. Trends between faces are barely tested. No measured case had a halogen, a precursor or a large ligand, or was on Mo or a silicide.", "That check is of clean faces. Among spectators only two values were checked, water's binding among O on Ru and CO's barrier to burning among O on Rh (with 0.44 of a layer, against the measured 0.5), and the mean absolute error was 0.18 eV (20% of the mean size) in rev-vdW-DF2, 0.33 (37%) in r²SCAN+rVV10, 0.18 (21%) in optB88-vdW and 0.27 (30%) in RPBE. These are too few for a pass.", "A lower arrangement may exist. A fragment that is no step's reactant has seldom had such a start.", "Of 161 random states and tops on covered faces, a search twice as long from another seed found one lower by over 0.1 eV for 29 (18%), by 1.12 eV at most, and only a higher one for 25. It found one for 1 of the 2 that had none.", "In 14 random cases with no spin in the narrower cells, VASP's r²SCAN+rVV10 gave the saddles' heights over their two ends within 0.008 eV of this program's on average (1.0% of their mean size), and 0.04 eV at worst."], "outcome": "The top is a saddle that was converged on DFT's forces, with a negative curvature along its mode. DFT relaxations from its two sides gave the structures before and after it. Those could stop at 0.05 eV/Å, so either may be a shelf and no true minimum.", "top_above_the_reactants_eV": {"covered": {"rev-vdW-DF2": 1.96, "r²SCAN+rVV10": 2.08, "optB88-vdW": 1.94, "RPBE": 2.53, "range": "0.59 eV, 28% of their mean size (0.14 eV without RPBE)"}, "clean": {"rev-vdW-DF2": 0.19, "r²SCAN+rVV10": 0.13, "optB88-vdW": 0.23, "RPBE": 0.2}}, "top_above_the_free_molecule_eV": {"covered": {"rev-vdW-DF2": 1.6, "r²SCAN+rVV10": 1.72, "optB88-vdW": 1.42, "RPBE": 2.75, "range": "1.33 eV, 71% of their mean size (0.30 eV without RPBE)", "signs": "agree"}, "clean": {"rev-vdW-DF2": -1.33, "r²SCAN+rVV10": -1.47, "optB88-vdW": -0.89, "RPBE": 0.04}}, "top_above_the_products_eV": {"covered": {"rev-vdW-DF2": 1.24, "r²SCAN+rVV10": 1.41, "optB88-vdW": 0.84, "RPBE": 0.34, "range": "1.07 eV, 112% of their mean size (0.57 eV without RPBE)"}, "clean": {"rev-vdW-DF2": 0.93, "r²SCAN+rVV10": 0.97, "optB88-vdW": 0.98, "RPBE": 1.1}}, "reaction_energy_eV": {"covered": {"rev-vdW-DF2": 0.72, "r²SCAN+rVV10": 0.67, "optB88-vdW": 1.1, "RPBE": 2.2, "range": "1.53 eV, 130% of their mean size (0.43 eV without RPBE)", "signs": "agree"}, "clean": {"rev-vdW-DF2": -0.73, "r²SCAN+rVV10": -0.85, "optB88-vdW": -0.75, "RPBE": -0.91}}, "rates": {"about": "By transition-state theory, at kT/h over the highest in free energy of the top and the two sides, with no tunnelling, diffusion or count of equivalent paths. Where two fragments meet, a constant is per site, and is to be multiplied by both coverages. The adsorbate's atoms vibrate harmonically on a rigid slab, with imaginary modes and those under 50 cm⁻¹ raised to that, which understates the entropy of what is loosely bound. They leave out the layer's own vibrations and the entropy of its arrangements.", "°C": [200, 300, 400], "forward": {"rev-vdW-DF2_zero_point_change_to_the_top_eV": -0.1, "rev-vdW-DF2_prefactor_over_the_top_at_300_°C_per_s": "4.0e+11", "log10_rate_constant_per_s": {"rev-vdW-DF2": [-8.3, -4.8, -2.3], "r²SCAN+rVV10": [-9.5, -5.8, -3.2], "optB88-vdW": [-8.0, -4.6, -2.2], "RPBE": [-14.4, -9.8, -6.6], "range": [6.4, 5.2, 4.4], "range_without_RPBE": [1.5, 1.2, 1.0]}}, "backward": {"rev-vdW-DF2_zero_point_change_to_the_top_eV": -0.06, "rev-vdW-DF2_prefactor_over_the_top_at_300_°C_per_s": "7.1e+14", "log10_rate_constant_per_s": {"rev-vdW-DF2": [2.2, 4.5, 6.1], "r²SCAN+rVV10": [0.3, 3.0, 4.8], "optB88-vdW": [6.4, 8.0, 9.1], "RPBE": [11.8, 12.4, 12.9], "range": [11.5, 9.4, 8.1], "range_without_RPBE": [6.1, 5.0, 4.3]}}, "from_the_gas": {"about": "Of an ideal gas that is trapped at every collision, and then either leaves or takes this step, on 15 sites a nm². It assumes a free way to where the path begins, which may be a ready hole in the layer, so the real chance may be orders of magnitude lower.", "collisions_per_site_and_s_at_10_Pa": [8400.0, 7600.0, 7000.0], "log10_chance_per_collision_if_the_way_in_is_free": {"rev-vdW-DF2": [-21.3, -18.3, -16.1], "r²SCAN+rVV10": [-22.6, -19.4, -17.0], "optB88-vdW": [-19.4, -16.7, -14.8], "RPBE": [-33.5, -28.3, -24.7], "range": [14.1, 11.6, 9.9], "range_without_RPBE": [3.2, 2.7, 2.2]}}}, "in_rev-vdW-DF2": {"apart": {"Si3H8*": "it lies clear of the slab", "H*": "H to 1 Nb and 1 Si", "SiH3SiHSiH3*": "Si to 1 Nb and 2 Si; H to 1 Nb (×2); Si to 2 Nb and 2 Si"}, "along_the_path": {"before": {"eV_against_the_top_on_the_structures_mesh": -1.93, "parting_Si5–H7_Å": 1.49, "bonded": "it lies clear of the slab"}, "top": {"eV_against_the_top_on_the_structures_mesh": 0.0, "parting_Si5–H7_Å": 2.04, "bonded": "H to 1 Si"}, "after": {"eV_against_the_top_on_the_structures_mesh": -0.4, "parting_Si5–H7_Å": 4.39, "bonded": "H to 1 Si"}}, "at_the_top": {"bonds_to_the_slab_Å": {"H7–Si(s)": [1.72]}, "own_bonds_Å": {"Si1–H2": 1.5, "Si1–H3": 1.5, "Si1–H4": 1.5, "Si1–Si5": 2.36, "Si5–H6": 1.51, "Si5–Si8": 2.36, "Si8–H9": 1.5, "Si8–H10": 1.5, "Si8–H11": 1.5}, "bader_charge_e": -0.58, "bader_charges_e": {"Si1": 1.8, "Si5": 0.77, "Si8": 1.83}, "work_function_eV": {"the_layer_alone": 2.75, "with_it": 3.69}, "wavenumbers_cm-1": "526i 43 60 73 90 113 123 154 172 180 387 407 429 448 479 537 616 690 817 844 866 910 919 921 928 1136 2029 2097 2103 2105 2108 2115 2124", "to_the_nearest_spectators_Å": ["H11–H(l) 2.45", "Si5–H(l) 2.64", "Si5–H(l) 2.78"], "structure_Å": "Si1 0.00 0.00 4.64; H2 0.91 1.17 4.41; H3 0.70 -1.19 4.04; H4 -0.04 -0.23 6.12; Si5 -2.12 0.26 3.63; H6 -2.68 1.46 4.36; H7 -2.61 0.60 1.69; Si8 -3.18 -1.59 4.65; H9 -2.23 -2.75 4.65; H10 -3.59 -1.34 6.07; H11 -4.41 -2.06 3.92; Si(s) -3.76 0.68 0.42; H(l) -6.67 -2.90 3.50; H(l) -4.52 1.21 3.11; H(l) -1.01 2.64 2.74"}}, "notes": ["Si3H8* is bound differently on the clean face (Si to 2 Nb and 1 Si (×2); H to 1 Nb (×4); Si to 1 Si), so the two faces' values are of unlike states.", "The two faces' tops are bound in unlike ways, so their difference includes a change of path.", "In RPBE the reactant lies above the free molecule at this structure, so barriers and rates from that state mean little there."], "doubts": ["Some of these results are doubtful; see the notes after them."], "notes_on_the_results": {"doubts": ["Si3H8*, with the layer, moves an atom of the slab by about 1.07 Å, so it doesn't simply lie on the face as that was cut.", "In rev-vdW-DF2 2 of 5 starts of Si3H8* didn't stay as they were. The lowest of those became SiH2SiH2SiH2* + 2 H*, 2.13 eV above the given state, which may be short-lived.", "On PET-MAD 37 of 112 starts of Si3H8* broke up, so it may split where it reaches the slab, as most of those starts put it in a ready hole in the layer. Its state is only the lowest that stayed whole.", "In rev-vdW-DF2 2 of 5 starts of Si3H8* on the clean face didn't stay as they were. The lowest of those became SiH3SiH2* + SiH2* + H*, 0.49 eV below the given state, which may be short-lived.", "On PET-MAD 33 of 112 starts of Si3H8* on the clean face broke up, so it may split as it lands. Its state is only the lowest that stayed whole.", "H*, with the layer, moves an atom of the slab by about 1.09 Å, so it doesn't simply lie on the face as that was cut.", "SiH3SiHSiH3*, with the layer, moves an atom of the slab by about 1.61 Å, so it doesn't simply lie on the face as that was cut.", "In rev-vdW-DF2 2 of 5 starts of SiH3SiHSiH3* on the clean face didn't stay as they were. The lowest of those became SiH3SiHSiH2* + H*, 0.54 eV below the given state, which may be short-lived.", "The top, with the layer, moves an atom of the slab by about 1.3 Å, so it doesn't simply lie on the face as that was cut.", "Past the top one product has yet to bond to the surface. DFT didn't follow the rest of the way, so the barrier may be too low."]}, "run_times": ["a search for a fragment's layers with the learned potential PET-MAD (197 atoms): 9,747 s on 16 vCPUs (AMD EPYC).", "anneals by molecular dynamics, and relaxations with a learned potential, and not DFT (147 atoms): 68 s on one shared H100.", "relaxations with a learned potential, and not DFT (147 atoms): 2 s on one shared H100.", "rev-vdW-DF2 relaxation of a slab in our DFT code, 5 runs (147 atoms): 166 to 580 s each on 16 vCPUs (AMD EPYC, Intel Xeon).", "rev-vdW-DF2 single point on a slab in our DFT code, with a search for lower electronic states, 4 runs (147 to 158 atoms): 52 to 1,238 s each on 16 vCPUs (AMD EPYC, Intel Xeon).", "a search for a fragment's poses with the learned potential PET-MAD (98 atoms): 1,390 s on 16 vCPUs (AMD EPYC).", "a search for a step's saddles with the learned potential PET-MAD, 2 runs (98 to 158 atoms): 2,469 to 3,340 s each on 16 vCPUs (AMD EPYC, Intel Xeon).", "a search for a fragment's poses among spectators with the learned potential PET-MAD (158 atoms): 3,203 s on 16 vCPUs (AMD EPYC).", "rev-vdW-DF2 search for a saddle and its ends in our DFT code, with the learned potential PET-MAD choosing the steps (158 atoms): 1,699 s on 16 vCPUs (Intel Xeon).", "r²SCAN+rVV10 single point on a slab in our DFT code, with a search for lower electronic states, 2 runs (147 to 158 atoms): 303 to 404 s each on 16 vCPUs (Intel Xeon).", "optB88-vdW single point on a slab in our DFT code, with a search for lower electronic states, 2 runs (147 to 158 atoms): 63 to 107 s each on 16 vCPUs (AMD EPYC, Intel Xeon).", "RPBE single point on a slab in our DFT code, with a search for lower electronic states, 2 runs (147 to 158 atoms): 59 to 174 s each on 16 vCPUs (AMD EPYC, Intel Xeon).", "rev-vdW-DF2 force constants of an adsorbate by finite differences in our DFT code, 2 runs (158 atoms): 458 to 1,516 s each on 16 vCPUs (AMD EPYC, Intel Xeon)."]}